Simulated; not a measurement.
{"formula": "Ni8As", "space_group": "I4/mmm", "property": "orbital make-up of the electronic states", "method": {"name": "r²SCAN, with Löwdin's projections of the states", "program": "our DFT code", "known_error": "In our tests on 61 crystals, our DFT code and VASP agreed within 0.05 eV on a centre and 1 point on a share nine times in ten, but another choice of orbitals often changes a share by 10 to 60% of itself, and typically moves a centre by 0.1 eV, or by 0.3 for an early metal's d and 0.7 for a metal's p."}, "notes": ["Our DFT code projects the states on free atoms' orbitals, made orthogonal by Löwdin's method, and our own script averages over energy, so counts and shares are approximate.", "A shell's centre is the mean energy of the middle 80% of its filled states, over all its element's atoms, and its marks are the means around their 10% and 90% points. Its count includes its share of the bonds, so a formally empty shell has one too.", "Energies are from the Fermi level, and states are counted down to −12 eV, or −17 for As 4s and As 4p. A shell may have gaps between its marks, so its centre is a mean and needn't be a level. Weight in a distant band can pull a mark far out, and the centre too.", "Densities of states are of both spins, and are converged to about 5%, except beside narrow peaks and in dips. Those at the Fermi level are averaged over about 0.1 eV, so beside a steep edge they take in its tail.", "The rest of the states lies in shells that aren't named, such as most elements' outer s, or in no orbital, as between the atoms. Most metals' empty p shells aren't projected on, so their neighbours' counts and shares take in part of that weight.", "The remaining notes are on the crystal's structure and ground state.", "r²SCAN can give a metal moments that are too large, or that the real one lacks, and can choose the wrong order."], "structure": {"cell": {"a": 7.414, "c": 3.539}, "sites": [["Ni", "8h", 0.3328, 0.3328, 0], ["Ni", "8i", 0.3353, 0, 0], ["As", "2a", 0, 0, 0]], "relaxed_in": "r²SCAN", "starting_structure": "a calculated one from the Alexandria database"}, "values": {"filled_shells": {"Ni 3d": {"electrons_per_atom": 8.8, "centre_eV": -2.18, "lower_mark_eV": -4.2, "upper_mark_eV": -0.6}, "As 4s": {"electrons_per_atom": 1.7, "centre_eV": -12.71, "lower_mark_eV": -13.9, "upper_mark_eV": -4.8}, "As 4p": {"electrons_per_atom": 3.8, "centre_eV": -5.82, "lower_mark_eV": -7.9, "upper_mark_eV": -2.3}}, "states_at_the_fermi_level_per_eV_per_atom": 0.89, "mean_states_per_eV_per_atom_in_ranges_from_the_fermi_level": {"−1.5 to 0 eV": 1.88, "−0.3 to 0 eV": 1.02, "0 to 0.3 eV": 1.02, "0 to 1.5 eV": 0.59}, "shares_at_the_fermi_level_percent": {"Ni 3d": 89, "As 4p": 3, "As 4s": 1, "the rest": 6}, "states_at_the_fermi_level_per_eV_per_atom_of_its_element": {"Ni 3d": 0.89, "As 4s": 0.1, "As 4p": 0.24}}, "ground_state": {"method": "r²SCAN", "program": "our DFT code", "energy_above_hull_meV_per_atom": 46, "magnetic_order": "ferromagnetic"}, "notes_on_the_results": {"notes": ["Within 1.5 eV of the Fermi level the density of states, per eV and atom and averaged over about 0.1 eV, is highest (2.78) at −1.00 eV. Within 1.5 eV of the Fermi level it is lowest (0.32) at the upper end of that range."]}, "run_times": {"this_property": ["Our DFT code, r²SCAN single point with density of states (9 atoms, 11×11×11 k-mesh, 21×21×21 k-mesh for the density of states, spin-polarised): 57 s on 16 vCPUs (AMD EPYC)."]}}